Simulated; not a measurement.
{"formula": "NbO2F", "space_group": "Ima2", "property": "large polarons", "method": {"name": "r²SCAN, by Fröhlich's model and Feynman's solution of it, from the band masses, the Born charges and the vibrations at Γ", "program": "dft", "known_error": "In our tests on six simple semiconductors and halides, the electrons' coupling lay within 20% of the value that follows from measurements in five (listed by Devreese, arXiv:cond-mat/0004497) and was half of it in CuCl (whose measured phonon we took from memory), and holes, edges of d or f bands and compounds of Pb, Bi or Po weren't tested."}, "notes": ["Masses are in electron masses, at the polar phonons' energy from each band edge, and α is the Fröhlich coupling. The model leaves out short-range forces, which can trap a carrier whatever its α.", "Here k is in the reciprocal vectors of the cell that is given.", "The remaining notes are on the crystal's structure and ground state.", "The gap in r²SCAN is typically 20 to 30% too narrow, by our tests."], "caution": "Some of these results are doubtful; see the notes after them.", "values": {"electron_frohlich_coupling": null, "electron_polaron_binding_meV": null, "electron_polaron_mass_m_e": null, "hole_frohlich_coupling": null, "hole_polaron_binding_meV": null, "hole_polaron_mass_m_e": null, "mean_longitudinal_polar_phonon_meV": 83}, "structure": {"cell": {"a": 5.625, "b": 5.569, "c": 7.643}, "sites": [["Nb", "4b", 0.25, 0.218, 0], ["O", "4a", 0, 0, 0.0402], ["O", "4b", 0.25, 0.1971, 0.7618], ["F", "4a", 0, 0, 0.4856]], "relaxed_in": "r²SCAN", "starting_structure": "a calculated one from the Alexandria database"}, "ground_state": {"method": "r²SCAN", "program": "dft", "energy_above_hull_meV_per_atom": 37, "magnetic_order": "none"}, "notes_on_the_results": {"notes": ["ε∞ is 4.23 and ε₀ is 48.9, and 1/ε∞ − 1/ε₀, as a mean over directions, is 0.214. The longitudinal polar modes that screen most lie between 36 and 117 meV. One mean stands for them only roughly.", "Electrons, at Γ: the conductivity mass is 0.86, and α uses ⟨√m⟩² = 1.2. Summed over the polar modes, α is 3.00, and with a mean phonon of 84 meV the length √(ħ/2mω) is 6.2 Å. The polaron is bound by 262 meV, and its mass is 2.1. With the band's anisotropy, the coupling is taken to add to the polaron's mass as α = 3.89 would in a round band. By direction and band, the masses run from about 0.55 to 13 or more, so one mass stands for them only roughly. None of these numbers for the electrons counts as a value, since in r²SCAN another valley at the zone-boundary point k = (0, 0, 1), or a flat stretch of the band, lies within 0.05 eV of their edge, and the model leaves that out.", "Holes, at Γ: the conductivity mass is 2.7, and α uses ⟨√m⟩² = 4.0. Summed over the polar modes, α is 5.78, and with a mean phonon of 82 meV the length √(ħ/2mω) is 3.4 Å. The polaron is bound by 529 meV, and its mass is 22. By direction and band, the masses run from about 2.1 to 15 or more, so one mass stands for them only roughly. The polaron's binding and mass are unsure, since so strongly coupled a carrier may well trap itself and hop, which a large polaron's model doesn't describe. None of these numbers for the holes counts as a value, since in r²SCAN another valley at the zone-boundary point k = (0.5, 0.5, 0), or a flat stretch of the band, lies within 0.05 eV of their edge, and the model leaves that out.", "The lowest vibration at Γ, at 21 cm⁻¹, is too near zero to tell whether the crystal would distort.", "The stiffness against its softest strain is too small, or too uncertain, to tell whether the structure is mechanically stable.", "The remaining notes are on the crystal's structure and ground state.", "The crystal lies 37 meV per atom above another structure of this formula, one from our own calculations in space group P3_121."]}, "run_times": {"this_property": ["r²SCAN DFPT Γ-point phonons, permittivity and Born charges with their ground state (8 atoms, 5×5×5 k-mesh, further k-points of its own for the field's response): 18 s on 16 vCPUs (AMD EPYC).", "r²SCAN single point with band energies, 5 runs (8 atoms, 4×4×4 k-mesh): from 4 s (bands at 6 k-points) to 9 s (bands at 21 k-points) on 4 vCPUs, summing to 31 s.", "Together these used 6.9 vCPU-minutes."]}}